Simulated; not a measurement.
{"formula": "La2NiIr3Ge4", "space_group": "P-4m2", "property": "plasma frequency and Fermi velocity", "method": {"name": "r²SCAN", "program": "The DFT code and BoltzTraP2 26.3.1", "known_error": "In our tests on 28 metals, its plasma frequencies missed the measured ones by 13% in the median and were mostly too high, most of all in the magnets Fe and FeSn, at 1.7 and 2.6 times the measured."}, "notes": ["BoltzTraP2 interpolated the bands from 408 irreducible k-points. The sums over the Fermi surface are at 300 K, without spin–orbit coupling. The plasma frequency is Drude's, unscreened. All electrons are taken to have one mean free path λ, which isn't calculated. Correlations that make electrons heavier are left out.", "These are the figures of the magnetic order that is given, and can change much with that order."], "caution": "The crystal's structure or ground state is in some doubt; see the notes after the results.", "values": {"plasma_frequency_eV": 3.71, "rms_fermi_velocity_1e5_m_per_s": 4.46, "resistivity_times_mean_free_path_1e-16_ohm_m2": 17.3, "lowest_plasma_frequency_eV": 1.8, "highest_plasma_frequency_eV": 4.36, "resistivity_times_mean_free_path_along_best_axis_1e-16_ohm_m2": 12.8, "resistivity_times_mean_free_path_along_worst_axis_1e-16_ohm_m2": 57.3}, "structure": {"cell": {"a": 4.29, "c": 10.066}, "sites": [["La", "2g", 0, 0.5, 0.2534], ["Ni", "1a", 0, 0, 0], ["Ir", "1b", 0.5, 0.5, 0], ["Ir", "2g", 0, 0.5, 0.6277], ["Ge", "1c", 0.5, 0.5, 0.5], ["Ge", "1d", 0, 0, 0.5], ["Ge", "2g", 0, 0.5, 0.8737]], "relaxed_in": "r²SCAN", "starting_structure": "a calculated one from the Alexandria database"}, "ground_state": {"method": "r²SCAN", "program": "dft", "energy_above_hull_meV_per_atom": 52, "magnetic_order": "antiferromagnetic", "kind_of_order_is_decided_in_this_method": false}, "notes_on_the_results": {"notes": ["The plasma frequency is 4.36 eV in the ab plane and 1.80 along c, with a root mean square of 3.71. On their own k-mesh, these sums have 0.49 states per eV and atom at the Fermi level.", "The resistivity times λ is 12.8 × 10⁻¹⁶ Ω m² in the ab plane and 57.3 along c, with a harmonic mean of 17.3.", "The remaining notes are on the crystal's structure and ground state.", "The magnetic order is undecided, since the lowest states are too close to rank with confidence. DFT often gives a metal weak moments that the real one lacks, so this one's may not be real."]}, "run_times": {"this_property": ["r²SCAN single point with band energies, 8 runs (20 atoms, 256 k-points, spin-polarised): from 64 s (bands at 40 k-points) to 4.5 min (bands at 320 k-points) on 16 vCPUs (AMD EPYC), summing to 23 min.", "BoltzTraP2, band interpolation and Boltzmann transport, 4 runs (20 atoms, 30 bands): from 6 s (40 irreducible k-points) to 7 s (408 irreducible k-points) on 4 vCPUs (Intel Xeon), summing to 27 s.", "Together these used 6.1 vCPU-hours."]}}